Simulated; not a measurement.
{"material": "A free film of anatase (I4₁/amd) TiO2 with (101) faces, 6 layers of cations thick, in a 2×1 cell, at its crystal's own lattice, bare, doped with 1 × (1 Be for Ti and 1 O vacancy) in the cell", "series": ["A free film of anatase (I4₁/amd) TiO2 with (101) faces, 6 layers of cations thick, in a 2×1 cell, at its crystal's own lattice, bare, doped with 1 × (a dopant's neutral group) in the cell. What changes is the dopant.", "A free film of TiO2, 6 layers of cations thick, with 4 in each, at its crystal's own lattice, doped with 1 × (1 Be for Ti and 1 O vacancy) in the cell. What changes is the phase and its face."], "method": "Plane-wave PAW DFT in VASP 6.6.1, with static nuclei and a 600 eV cutoff, on a neutral periodic film of Ti23BeO47 with 14 Å of vacuum and a dipole correction. It was cut from the crystal's r²SCAN+rVV10 structure (indexed on a cell of 3.775, 3.775 and 9.530 Å at 90.0°, 90.0° and 90.0°), with a face of 7.549 × 5.462 Å at 69.8°. Energies are on a 1×3 k-mesh that is shifted off Γ. Levels are on a 2×2 one with Γ, which can miss a band's edge, and so are HSE06's energies, as differences from r²SCAN+rVV10's. One-shot HSE06 is HSE06's energy and levels on r²SCAN+rVV10's orbitals, without self-consistency. There is no vibrational energy, substrate or electrode. The cell has 24 cation sites, 4 in each layer, so the dopants aren't dilute. At each depth the learned potential PET-MAD, with an electrostatic term of ours, searched their sites and surroundings, from the undoped film's r²SCAN+rVV10 structure. The dopants stay in the named layers of cations, or for an anion beside them, and anything that only balances their charge may lie about a layer further. The middle is only 2 layers under a face's, so it isn't the bulk. It is both central layers, which dopants may share, so the sign of the vacuum's step there can depend on which the search took. r²SCAN+rVV10 relaxed the lowest few, with every atom free and steps from PET-MAD, and the other functionals' values are single points on the lowest that keeps the phase, or failing that the lowest. For the solution energy the undoped film takes up 1 cation of wurtzite BeO and gives off 1 cation of rutile TiO2. By our own mark, a doped film keeps its phase if the bonds of the half of its cations that lie furthest from the dopants are, as vectors, within 0.16 Å of the undoped film's on average.", "known_errors": ["r²SCAN+rVV10's segregation energies, against 4 estimated from annealed surfaces (Y in ZrO2 and Al2O3, Ca in MgO and Mg in Al2O3): 143% off on average (our mark is 50%), and 3 are too large in size; 4 of 4 have the right sign. This missed our marks. Their trends across dopants, and the solution energies, are unchecked.", "The crystals' ionisation energies in HSE06, one-shot or self-consistent, against 9 from photoemission on oxides and GaN: 7% off on average (our mark is 10%), and 3 are too large in size; the changes between them are 71% off (mark 50%), and 24 of 27 go the right way. This missed our marks.", "A search with twice the effort, from another seed, found a lower form, by over 0.05 eV a cell, in 3 of 35 of the dopants' depths that keep their phase. The largest gain was 1.05 eV a cell, or 70% of their mean solution energy.", "In PBEsol, Quantum ESPRESSO's energies for each area differ from VASP's by 1.1% on average, in 82 of our bare films.", "On average over the 83 of our bare TiO2 films that had both, one-shot HSE06 differs from self-consistent HSE06 by 1.2% in the energy for each area, -0.04 eV (-0.4%) in the ionisation energy and +0.40 eV (+10.1%) in the gap.", "All these functionals put the anatase, brookite and α-PbO₂-type crystals under rutile, but calorimetry has the first two 27 and 7 meV per cation over it (Ranade et al., 2002), so comparisons of TiO2's phases are biased against rutile.", "A dopant's own empty level may be further off. One-shot gaps are wider than self-consistent ones by 10% in TiO2, 32% in CeO2, and within 5% of them in our other compounds that had both.", "A doped film often has several nearly tied forms, and which is lowest can change the vacuum's step by 1 eV, or as much as its whole size."], "thickness_at_the_crystal's_density_nm": 2.11, "segregation_energy_eV_per_Be": {"about": "The film's energy with the dopants there, over that with them in its middle.", "in the top layer": {"r²SCAN+rVV10": -1.061, "r²SCAN": -0.959, "PBEsol": -0.792, "LDA": -0.96, "one-shot HSE06": -0.851, "methods_agree_on_the_sign": "yes"}, "in the second layer": {"r²SCAN+rVV10": -0.196, "r²SCAN": -0.173, "PBEsol": -0.17, "LDA": -0.204, "one-shot HSE06": -0.122, "methods_agree_on_the_sign": "yes"}}, "about_the_edges": "Against the vacuum beside each face. The film's own edges are its last filled and first empty levels, wherever in the film they lie.", "the_undoped_film's_own_edges_eV": {"r²SCAN+rVV10": {"top": {"ionisation_energy": 7.69, "electron_affinity": 5.09}, "bottom": {"ionisation_energy": 7.7, "electron_affinity": 5.1}, "gap": 2.6}, "one-shot HSE06": {"top": {"ionisation_energy": 8.38, "electron_affinity": 4.27}, "bottom": {"ionisation_energy": 8.39, "electron_affinity": 4.28}, "gap": 4.11}}, "about_the_sites": "Coordinations are Hoppe's effective ones, with their weighted bond lengths, and charges are Bader's. A vacancy's place is the undoped film's O site that is left over when the others are paired with the doped film's anions. Those often move so that two or more sites share the vacancy, and another of them, a few Å away, could then as well have been given.", "with_the_dopants": {"in the top layer": {"search": "PET-MAD relaxed 576 starts, of which 0 left the phase, and r²SCAN+rVV10 relaxed 3. Of PET-MAD's starts, 4 came from the forms that like dopants or hosts take. The others ended +0.00 and +0.06 eV from this one.", "r²SCAN+rVV10_change_in_the_bonds_far_from_them_A": 0.01, "that_change_in_each_layer_from_the_top_A": [0.47, 0.11, 0.05, 0.02, 0.01, 0.01], "solution_energy_eV_per_Be": {"r²SCAN+rVV10": 1.336, "r²SCAN": 1.331, "PBEsol": 1.378, "LDA": 1.407, "one-shot HSE06": 1.381, "methods_agree_on_the_sign": "yes"}, "change_from_the_undoped_film_in_the_top's_vacuum_over_the_bottom's_eV": {"r²SCAN+rVV10": 0.14, "r²SCAN": 0.14, "PBEsol": 0.12, "LDA": 0.12}, "the_film's_own_edges_eV": {"r²SCAN+rVV10": {"top": {"ionisation_energy": 7.61, "electron_affinity": 5.19}, "bottom": {"ionisation_energy": 7.48, "electron_affinity": 5.05}, "gap": 2.43}, "one-shot HSE06": {"top": {"ionisation_energy": 8.32, "electron_affinity": 4.37}, "bottom": {"ionisation_energy": 8.19, "electron_affinity": 4.24}, "gap": 3.95}}, "r²SCAN+rVV10_sites": [{"what": "Be", "depth_under_the_top_layer_A": 0.1, "coordination": 3.0, "bond_A": 1.572, "bader_charge_e": 1.74}, {"what": "O vacancy", "depth_under_the_top_layer_A": -1.31, "distances_to_those_before_A": [2.31]}]}, "in the second layer": {"search": "PET-MAD relaxed 578 starts, of which 0 left the phase, and r²SCAN+rVV10 relaxed 3. Of PET-MAD's starts, 6 came from the forms that like dopants or hosts take. The others ended +0.02 and +0.02 eV from this one.", "r²SCAN+rVV10_change_in_the_bonds_far_from_them_A": 0.01, "that_change_in_each_layer_from_the_top_A": [0.2, 0.58, 0.07, 0.02, 0.01, 0.0], "solution_energy_eV_per_Be": {"r²SCAN+rVV10": 2.201, "r²SCAN": 2.116, "PBEsol": 2.001, "LDA": 2.163, "one-shot HSE06": 2.11, "methods_agree_on_the_sign": "yes"}, "change_from_the_undoped_film_in_the_top's_vacuum_over_the_bottom's_eV": {"r²SCAN+rVV10": 0.59, "r²SCAN": 0.59, "PBEsol": 0.52, "LDA": 0.51}, "the_film's_own_edges_eV": {"r²SCAN+rVV10": {"top": {"ionisation_energy": 7.96, "electron_affinity": 5.59}, "bottom": {"ionisation_energy": 7.38, "electron_affinity": 5.01}, "gap": 2.36}, "one-shot HSE06": {"top": {"ionisation_energy": 8.66, "electron_affinity": 4.77}, "bottom": {"ionisation_energy": 8.08, "electron_affinity": 4.2}, "gap": 3.88}}, "r²SCAN+rVV10_sites": [{"what": "Be", "depth_under_the_top_layer_A": 3.07, "coordination": 4.0, "bond_A": 1.657, "bader_charge_e": 1.74}, {"what": "O vacancy", "depth_under_the_top_layer_A": 3.08, "distances_to_those_before_A": [2.11]}]}, "in the middle": {"search": "PET-MAD relaxed 625 starts, of which 0 left the phase, and r²SCAN+rVV10 relaxed 3. Of PET-MAD's starts, 5 came from the forms that like dopants or hosts take. The others ended +0.01 and +0.07 eV from this one.", "r²SCAN+rVV10_change_in_the_bonds_far_from_them_A": 0.03, "that_change_in_each_layer_from_the_top_A": [0.04, 0.12, 0.61, 0.11, 0.04, 0.01], "solution_energy_eV_per_Be": {"r²SCAN+rVV10": 2.397, "r²SCAN": 2.289, "PBEsol": 2.17, "LDA": 2.368, "one-shot HSE06": 2.233, "methods_agree_on_the_sign": "yes"}, "change_from_the_undoped_film_in_the_top's_vacuum_over_the_bottom's_eV": {"r²SCAN+rVV10": 0.19, "r²SCAN": 0.19, "PBEsol": 0.18, "LDA": 0.17}, "the_film's_own_edges_eV": {"r²SCAN+rVV10": {"top": {"ionisation_energy": 7.81, "electron_affinity": 5.08}, "bottom": {"ionisation_energy": 7.63, "electron_affinity": 4.9}, "gap": 2.73}, "one-shot HSE06": {"top": {"ionisation_energy": 8.5, "electron_affinity": 4.26}, "bottom": {"ionisation_energy": 8.33, "electron_affinity": 4.08}, "gap": 4.25}}, "r²SCAN+rVV10_sites": [{"what": "Be", "depth_under_the_top_layer_A": 6.34, "coordination": 3.9, "bond_A": 1.668, "bader_charge_e": 1.75}, {"what": "O vacancy", "depth_under_the_top_layer_A": 6.63, "distances_to_those_before_A": [2.45]}]}}, "r²SCAN+rVV10_structure_with_the_dopants_in_the_top_layer": {"cell_A": [[7.549, 0.0, 0.0], [1.887, 5.125, 0.0], [0.0, 0.0, 33.8]], "fractional_positions": {"O": "0.6576 0.2956 0.7932; 0.0078 0.8705 0.7744; 0.5265 0.8831 0.7703; 0.8510 0.5750 0.7524; 0.3387 0.6407 0.7454; 0.2153 0.1959 0.7292; 0.7071 0.1657 0.7227; 0.0792 0.6196 0.6903; 0.6080 0.6066 0.6899; 0.9577 0.1806 0.6646; 0.4553 0.1818 0.6645; 0.2783 0.8911 0.6500; 0.7769 0.8989 0.6447; 0.1388 0.4617 0.6220; 0.6350 0.4632 0.6204; 0.0364 0.8855 0.5866; 0.5241 0.8857 0.5865; 0.8885 0.4546 0.5608; 0.3886 0.4536 0.5602; 0.7112 0.1647 0.5438; 0.2094 0.1686 0.5431; 0.0669 0.7363 0.5174; 0.5696 0.7361 0.5170; 0.9613 0.1609 0.4830; 0.4624 0.1604 0.4829; 0.3196 0.7304 0.4568; 0.8195 0.7308 0.4564; 0.1416 0.4417 0.4399; 0.6418 0.4420 0.4397; 0.9990 0.0143 0.4134; 0.4984 0.0145 0.4132; 0.3917 0.4412 0.3796; 0.8923 0.4411 0.3796; 0.7487 0.0146 0.3528; 0.2488 0.0145 0.3527; 0.5717 0.7232 0.3365; 0.0715 0.7234 0.3364; 0.9267 0.3026 0.3091; 0.4269 0.3026 0.3091; 0.3171 0.7408 0.2769; 0.8169 0.7410 0.2769; 0.1757 0.3066 0.2484; 0.6757 0.3066 0.2483; 0.9964 0.0234 0.2260; 0.4964 0.0235 0.2260; 0.8496 0.6113 0.2068; 0.3495 0.6114 0.2068", "Ti": "0.7494 0.9785 0.7681; 0.6220 0.5190 0.7517; 0.1091 0.5717 0.7434; 0.1904 0.2482 0.6704; 0.6873 0.2616 0.6672; 0.5497 0.8170 0.6444; 0.0438 0.8248 0.6416; 0.1213 0.5236 0.5650; 0.6193 0.5298 0.5640; 0.4794 0.0913 0.5400; 0.9783 0.0933 0.5389; 0.0516 0.8017 0.4604; 0.5513 0.8044 0.4600; 0.4109 0.3659 0.4366; 0.9103 0.3662 0.4361; 0.9809 0.0859 0.3556; 0.4807 0.0869 0.3554; 0.3416 0.6439 0.3340; 0.8414 0.6439 0.3339; 0.9071 0.3813 0.2487; 0.4070 0.3815 0.2487; 0.2714 0.9235 0.2323; 0.7713 0.9235 0.2323", "Be": "0.3302 0.9339 0.7504"}}, "run_times": ["a crystal's r²SCAN+rVV10 relaxation in VASP, with steps from PET-MAD, 3 runs (4 to 6 atoms): 88 to 370 s each on 8 vCPUs (AMD EPYC, Intel Xeon).", "a search of the faces with the learned potential PET-MAD, 4 runs (36 to 72 atoms): 168 to 471 s each on 16 vCPUs (AMD EPYC, Intel Xeon).", "a film's r²SCAN+rVV10 relaxation in VASP, with steps from PET-MAD (36 atoms): 1,035 s on 16 vCPUs (AMD EPYC).", "a film's r²SCAN+rVV10 relaxation in VASP, with steps from PET-MAD, 11 runs (71 to 72 atoms): 760 to 3,197 s each on 32 vCPUs (AMD EPYC, Intel Xeon).", "a search of the dopants' sites with the learned potential PET-MAD, 12 runs (71 atoms): 193 to 402 s each on 32 vCPUs (AMD EPYC, Intel Xeon).", "a search of the dopants' sites with the learned potential PET-MAD, 4 runs (71 atoms): 35 to 110 s each on 8 vCPUs (AMD EPYC, Intel Xeon).", "a film's single points in VASP, in r²SCAN+rVV10, r²SCAN, PBEsol and the LDA, with Bader's charges by critic2, 4 runs (71 to 72 atoms): 1,501 to 2,051 s each on 32 vCPUs (AMD EPYC, Intel Xeon).", "a film's one-shot HSE06 single point in VASP, after one in r²SCAN+rVV10, 3 runs (71 atoms): 1,966 to 2,760 s each on 16 vCPUs (AMD EPYC).", "a film's one-shot HSE06 single point in VASP, after one in r²SCAN+rVV10 (72 atoms): 1,336 s on 32 vCPUs (AMD EPYC).", "a crystal's single points in VASP, in r²SCAN+rVV10, r²SCAN, PBEsol and the LDA, with Bader's charges by critic2, 3 runs (4 to 12 atoms): 53 to 192 s each on 8 vCPUs (AMD EPYC).", "a crystal's one-shot HSE06 single point in VASP, after one in r²SCAN+rVV10, 3 runs (4 to 12 atoms): 38 to 351 s each on 8 vCPUs (AMD EPYC, Intel Xeon)."]}